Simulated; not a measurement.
{"series": "Cl, at the dangling bond that H123 leaves in a stack of SiO₂ on Si(110), and in stacks of the same bonding, by the channel's share of Ge", "what_changes": "the channel's share of Ge", "about": "These values are gathered from the members' own records, and the series may have further members that aren't given here. A pair of members is compared in the methods that have both. The methods disagree on it if two put it in opposite orders, each by more than any stated margin, and it's otherwise too close to tell if one is within that margin. Signs are counted likewise. A percentage is null where the mean size is within the margin. Agreement between methods doesn't show that they're right.", "quantities": [{"quantity": "the binding energy against the free atoms or radicals, in eV, with the Fermi level at mid-gap in the material that each member names", "methods_and_checks": [{"for": ["0%: a dangling bond on Si, backed by two O and one Si, with Si"], "about": "Plane-wave PAW DFT, with waves that fade out about a cutoff of 510 eV and end at 561, the one k-point (¼, ¼, ¼) and 0.01 eV of Gaussian smearing. The meta-GGA r²SCAN and the screened hybrid HSE06 each relaxed all the atoms, at a fixed lattice. The learned potential PET-MAD proposed the forms. Each defect is in its lowest held charge, and a group such as OH is whole unless a note says otherwise. A layer's band edges are calculated apart, in the same functional on a k-mesh, and lined up by the potential at its inner atoms. They are the bulk material's, and lack a thin layer's confinement, though a monolayer's are those of the lone sheet. A crystal's have r²SCAN's shift from spin–orbit coupling, which nothing else has, and a glass's lie in the tails of its bands. Against 10 measured activation energies of H₂'s reaction with dangling bonds and of the H's loss, with zero-point terms, HSE06 was 0.35 eV off on average (16% of their size). That missed our marks, but beat predicting no change between like cases. The others' mean misses were: HISS 0.36 eV (17%), r²SCAN 0.39 eV (18%). At the Si and Ge of a channel, its barriers counted from H₂ in the gas were on average 0.33 eV too low (21%), and its energies to free an H atom 0.48 eV too high (18%). Some of the measured barriers count from H₂ dissolved in the oxide, which could move that first error by 0.1 eV (6%) either way. Those are all in Si, SiGe, SiC or SiO₂, and no other material's, passivant's or step's energy was checked. r²SCAN's anharmonic X–H stretches were on average 2.6% from 12 measured ones, some of them on free surfaces. That failed our check, as it did no better between like cases than predicting no change. Against 10 measured levels of dangling bonds at Si and SiC under SiO₂, HSE06 was 0.58 eV off on average (28% of the gap). That failed our check, as it did no better between like cases than predicting no change. On Si its +1/0 levels were on average 0.31 eV too low (28%), and its 0/−1 levels 0.13 eV too high (12%). On SiC those of a C adatom over a second-layer C, which may not be the measured centre, were 2.01 eV too high (62%). Against 46 measured levels of main-group defects in bulk crystals, placed in the middle of such stacks' channels, HSE06 gave a value for 43, and was 0.13 eV off on average (7% of the gap). That missed our marks, but beat predicting no change between like cases. Against 24 measured levels of transition metals placed likewise, HSE06 was 0.18 eV off on average (13% of the gap). That passed our check. Against 9 measured levels in insulators, which are less surely assigned, HSE06 gave a value for 7, and was 0.54 eV off on average (8% of the insulator's calculated gap), mostly too low. That missed our marks, but beat predicting no change between like cases. Against 36 measured valence offsets at insulators, HSE06 was 0.73 eV off on average (36% of their size), mostly too low. That missed our marks, but beat predicting no change between like cases. HSE06's isotropic hyperfine couplings were a median of 22% from 9 measured ones. That missed our marks, but beat predicting no change between like cases. For SiO₂ on Si(110), the HSE06 barrier for holes from Si into amorphous SiO₂, as a mean over its interfaces, is 0.91 eV (20%) under the median of 4 laboratories' measurements. For SiO₂ on Si(110), the HSE06 barrier for electrons from the valence edge of Si into amorphous SiO₂, as a mean over its interfaces, is 0.33 eV (8%) under the median of 2 laboratories' measurements."}, {"for": ["25%: a dangling bond on Si, backed by two O and one Si, with Si₀.₇₅Ge₀.₂₅"], "about": "Plane-wave PAW DFT, with waves that fade out about a cutoff of 510 eV and end at 561, the one k-point (¼, ¼, ¼) and 0.01 eV of Gaussian smearing. The meta-GGA r²SCAN and the screened hybrid HSE06 each relaxed all the atoms, at a fixed lattice. The learned potential PET-MAD proposed the forms. Each defect is in its lowest held charge, and a group such as OH is whole unless a note says otherwise. A layer's band edges are calculated apart, in the same functional on a k-mesh, and lined up by the potential at its inner atoms. They are the bulk material's, and lack a thin layer's confinement, though a monolayer's are those of the lone sheet. A crystal's have r²SCAN's shift from spin–orbit coupling, which nothing else has, and a glass's lie in the tails of its bands. Against 10 measured activation energies of H₂'s reaction with dangling bonds and of the H's loss, with zero-point terms, HSE06 was 0.35 eV off on average (16% of their size). That missed our marks, but beat predicting no change between like cases. The others' mean misses were: HISS 0.36 eV (17%), r²SCAN 0.39 eV (18%). At the Si and Ge of a channel, its barriers counted from H₂ in the gas were on average 0.33 eV too low (21%), and its energies to free an H atom 0.48 eV too high (18%). Some of the measured barriers count from H₂ dissolved in the oxide, which could move that first error by 0.1 eV (6%) either way. Those are all in Si, SiGe, SiC or SiO₂, and no other material's, passivant's or step's energy was checked. r²SCAN's anharmonic X–H stretches were on average 2.6% from 12 measured ones, some of them on free surfaces. That failed our check, as it did no better between like cases than predicting no change. Against 10 measured levels of dangling bonds at Si and SiC under SiO₂, HSE06 was 0.58 eV off on average (28% of the gap). That failed our check, as it did no better between like cases than predicting no change. On Si its +1/0 levels were on average 0.31 eV too low (28%), and its 0/−1 levels 0.13 eV too high (12%). On SiC those of a C adatom over a second-layer C, which may not be the measured centre, were 2.01 eV too high (62%). Against 46 measured levels of main-group defects in bulk crystals, placed in the middle of such stacks' channels, HSE06 gave a value for 43, and was 0.13 eV off on average (7% of the gap). That missed our marks, but beat predicting no change between like cases. Against 24 measured levels of transition metals placed likewise, HSE06 was 0.18 eV off on average (13% of the gap). That passed our check. Against 9 measured levels in insulators, which are less surely assigned, HSE06 gave a value for 7, and was 0.54 eV off on average (8% of the insulator's calculated gap), mostly too low. That missed our marks, but beat predicting no change between like cases. Against 36 measured valence offsets at insulators, HSE06 was 0.73 eV off on average (36% of their size), mostly too low. That missed our marks, but beat predicting no change between like cases. HSE06's isotropic hyperfine couplings were a median of 22% from 9 measured ones. That missed our marks, but beat predicting no change between like cases."}], "members": [{"member": "0%: a dangling bond on Si, backed by two O and one Si, with Si", "note": "At mid-gap HSE06 has the charge +1 when bare, and 0 with the passivant. The stack was built round an H atom at this site, so a larger passivant may have less room than one that was there as the insulator grew.", "HSE06": 3.99, "HISS": 4.07, "r²SCAN": 4.21}, {"member": "25%: a dangling bond on Si, backed by two O and one Si, with Si₀.₇₅Ge₀.₂₅", "note": "The stack was built round an H atom at this site, so a larger passivant may have less room than one that was there as the insulator grew.", "HSE06": 4.04, "HISS": 4.13, "r²SCAN": 4.2}], "agreement": {"margin": 0.05, "all methods": {"on_each_member's_sign": {"agree": 2, "disagree": 0}, "on_each_pair's_order": {"agree": 0, "disagree": 0, "too_close_to_tell": 1}}, "HISS against HSE06": {"on_each_member's_sign": {"agree": 2, "disagree": 0}, "on_each_pair's_order": {"agree": 0, "disagree": 0, "too_close_to_tell": 1}, "mean_difference": 0.085, "mean_absolute_difference_as_percent_of_the_mean_size": 2.1, "mean_absolute_difference_in_changes_between_members_as_percent_of_their_mean_size": null}, "r²SCAN against HSE06": {"on_each_member's_sign": {"agree": 2, "disagree": 0}, "on_each_pair's_order": {"agree": 0, "disagree": 0, "too_close_to_tell": 1}, "mean_difference": 0.19, "mean_absolute_difference_as_percent_of_the_mean_size": 4.7, "mean_absolute_difference_in_changes_between_members_as_percent_of_their_mean_size": null}}}, {"quantity": "the energy that passivation takes up, in eV, with atoms exchanged with their elements and the Fermi level at mid-gap in the material that each member names", "methods_and_checks": [{"for": ["0%: a dangling bond on Si, backed by two O and one Si, with Si"], "about": "Plane-wave PAW DFT, with waves that fade out about a cutoff of 510 eV and end at 561, the one k-point (¼, ¼, ¼) and 0.01 eV of Gaussian smearing. The meta-GGA r²SCAN and the screened hybrid HSE06 each relaxed all the atoms, at a fixed lattice. The learned potential PET-MAD proposed the forms. Each defect is in its lowest held charge, and a group such as OH is whole unless a note says otherwise. A layer's band edges are calculated apart, in the same functional on a k-mesh, and lined up by the potential at its inner atoms. They are the bulk material's, and lack a thin layer's confinement, though a monolayer's are those of the lone sheet. A crystal's have r²SCAN's shift from spin–orbit coupling, which nothing else has, and a glass's lie in the tails of its bands. Against 10 measured activation energies of H₂'s reaction with dangling bonds and of the H's loss, with zero-point terms, HSE06 was 0.35 eV off on average (16% of their size). That missed our marks, but beat predicting no change between like cases. The others' mean misses were: HISS 0.36 eV (17%), r²SCAN 0.39 eV (18%). At the Si and Ge of a channel, its barriers counted from H₂ in the gas were on average 0.33 eV too low (21%), and its energies to free an H atom 0.48 eV too high (18%). Some of the measured barriers count from H₂ dissolved in the oxide, which could move that first error by 0.1 eV (6%) either way. Those are all in Si, SiGe, SiC or SiO₂, and no other material's, passivant's or step's energy was checked. r²SCAN's anharmonic X–H stretches were on average 2.6% from 12 measured ones, some of them on free surfaces. That failed our check, as it did no better between like cases than predicting no change. Against 10 measured levels of dangling bonds at Si and SiC under SiO₂, HSE06 was 0.58 eV off on average (28% of the gap). That failed our check, as it did no better between like cases than predicting no change. On Si its +1/0 levels were on average 0.31 eV too low (28%), and its 0/−1 levels 0.13 eV too high (12%). On SiC those of a C adatom over a second-layer C, which may not be the measured centre, were 2.01 eV too high (62%). Against 46 measured levels of main-group defects in bulk crystals, placed in the middle of such stacks' channels, HSE06 gave a value for 43, and was 0.13 eV off on average (7% of the gap). That missed our marks, but beat predicting no change between like cases. Against 24 measured levels of transition metals placed likewise, HSE06 was 0.18 eV off on average (13% of the gap). That passed our check. Against 9 measured levels in insulators, which are less surely assigned, HSE06 gave a value for 7, and was 0.54 eV off on average (8% of the insulator's calculated gap), mostly too low. That missed our marks, but beat predicting no change between like cases. Against 36 measured valence offsets at insulators, HSE06 was 0.73 eV off on average (36% of their size), mostly too low. That missed our marks, but beat predicting no change between like cases. HSE06's isotropic hyperfine couplings were a median of 22% from 9 measured ones. That missed our marks, but beat predicting no change between like cases. For SiO₂ on Si(110), the HSE06 barrier for holes from Si into amorphous SiO₂, as a mean over its interfaces, is 0.91 eV (20%) under the median of 4 laboratories' measurements. For SiO₂ on Si(110), the HSE06 barrier for electrons from the valence edge of Si into amorphous SiO₂, as a mean over its interfaces, is 0.33 eV (8%) under the median of 2 laboratories' measurements."}, {"for": ["25%: a dangling bond on Si, backed by two O and one Si, with Si₀.₇₅Ge₀.₂₅"], "about": "Plane-wave PAW DFT, with waves that fade out about a cutoff of 510 eV and end at 561, the one k-point (¼, ¼, ¼) and 0.01 eV of Gaussian smearing. The meta-GGA r²SCAN and the screened hybrid HSE06 each relaxed all the atoms, at a fixed lattice. The learned potential PET-MAD proposed the forms. Each defect is in its lowest held charge, and a group such as OH is whole unless a note says otherwise. A layer's band edges are calculated apart, in the same functional on a k-mesh, and lined up by the potential at its inner atoms. They are the bulk material's, and lack a thin layer's confinement, though a monolayer's are those of the lone sheet. A crystal's have r²SCAN's shift from spin–orbit coupling, which nothing else has, and a glass's lie in the tails of its bands. Against 10 measured activation energies of H₂'s reaction with dangling bonds and of the H's loss, with zero-point terms, HSE06 was 0.35 eV off on average (16% of their size). That missed our marks, but beat predicting no change between like cases. The others' mean misses were: HISS 0.36 eV (17%), r²SCAN 0.39 eV (18%). At the Si and Ge of a channel, its barriers counted from H₂ in the gas were on average 0.33 eV too low (21%), and its energies to free an H atom 0.48 eV too high (18%). Some of the measured barriers count from H₂ dissolved in the oxide, which could move that first error by 0.1 eV (6%) either way. Those are all in Si, SiGe, SiC or SiO₂, and no other material's, passivant's or step's energy was checked. r²SCAN's anharmonic X–H stretches were on average 2.6% from 12 measured ones, some of them on free surfaces. That failed our check, as it did no better between like cases than predicting no change. Against 10 measured levels of dangling bonds at Si and SiC under SiO₂, HSE06 was 0.58 eV off on average (28% of the gap). That failed our check, as it did no better between like cases than predicting no change. On Si its +1/0 levels were on average 0.31 eV too low (28%), and its 0/−1 levels 0.13 eV too high (12%). On SiC those of a C adatom over a second-layer C, which may not be the measured centre, were 2.01 eV too high (62%). Against 46 measured levels of main-group defects in bulk crystals, placed in the middle of such stacks' channels, HSE06 gave a value for 43, and was 0.13 eV off on average (7% of the gap). That missed our marks, but beat predicting no change between like cases. Against 24 measured levels of transition metals placed likewise, HSE06 was 0.18 eV off on average (13% of the gap). That passed our check. Against 9 measured levels in insulators, which are less surely assigned, HSE06 gave a value for 7, and was 0.54 eV off on average (8% of the insulator's calculated gap), mostly too low. That missed our marks, but beat predicting no change between like cases. Against 36 measured valence offsets at insulators, HSE06 was 0.73 eV off on average (36% of their size), mostly too low. That missed our marks, but beat predicting no change between like cases. HSE06's isotropic hyperfine couplings were a median of 22% from 9 measured ones. That missed our marks, but beat predicting no change between like cases."}], "members": [{"member": "0%: a dangling bond on Si, backed by two O and one Si, with Si", "note": "At mid-gap HSE06 has the charge +1 when bare, and 0 with the passivant. The stack was built round an H atom at this site, so a larger passivant may have less room than one that was there as the insulator grew.", "HSE06": -2.69, "HISS": -2.86, "r²SCAN": -2.91}, {"member": "25%: a dangling bond on Si, backed by two O and one Si, with Si₀.₇₅Ge₀.₂₅", "note": "The stack was built round an H atom at this site, so a larger passivant may have less room than one that was there as the insulator grew.", "HSE06": -2.73, "HISS": -2.92, "r²SCAN": -2.91}], "agreement": {"margin": 0.05, "all methods": {"on_each_member's_sign": {"agree": 2, "disagree": 0}, "on_each_pair's_order": {"agree": 0, "disagree": 0, "too_close_to_tell": 1}}, "HISS against HSE06": {"on_each_member's_sign": {"agree": 2, "disagree": 0}, "on_each_pair's_order": {"agree": 0, "disagree": 0, "too_close_to_tell": 1}, "mean_difference": -0.18, "mean_absolute_difference_as_percent_of_the_mean_size": 6.6, "mean_absolute_difference_in_changes_between_members_as_percent_of_their_mean_size": null}, "r²SCAN against HSE06": {"on_each_member's_sign": {"agree": 2, "disagree": 0}, "on_each_pair's_order": {"agree": 0, "disagree": 0, "too_close_to_tell": 1}, "mean_difference": -0.2, "mean_absolute_difference_as_percent_of_the_mean_size": 7.4, "mean_absolute_difference_in_changes_between_members_as_percent_of_their_mean_size": null}}}]}